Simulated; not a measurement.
{"formula": "TlCoBr4", "space_group": "P-1", "property": "magnetic ground state among collinear orders", "method": {"name": "r²SCAN+U+rVV10 (U = 2.3 eV on Co)", "program": "dft", "known_error": "On oxides and halides with a U in our tests, it told rightly whether a magnet has a net moment or is an antiferromagnet in 158 of 184, missed measured ordered moments by 0.3 μB on average, and gave an order to 10 of 11 that really have none. Its competing phases and elements may have used any of our builds. Put on one zero, their energies agreed within 0.13 meV per atom in nine of ten, but about one magnetic run in fifty ended in another state."}, "notes": ["The moments are spins alone, and a site's is that within a sphere whose radius is about 0.4 of its atom's shortest bond.", "A label such as Br4 counts that element's sites, in the structure's order.", "The values with spin–orbit coupling rest on a further run, with no atom moved and the spins started along c. All the others leave it out."], "caution": "Some of these results are doubtful; see the notes after them.", "values": {"magnetic_order": "antiferromagnetic", "kind_of_order_is_decided_in_this_method": true, "net_moment_μB_per_formula_unit": 0.0, "site_moments_μB": {"Tl": [0.11, -0.11], "Co": [2.56, -2.56], "Br4": [0.08, -0.08], "Br3": [0.05, -0.05]}, "with_spin_orbit": {"sizes_of_spin_moments_μB": {"Co": 2.56}}, "without_it_on_the_same_k_points": {"sizes_of_spin_moments_μB": {"Co": 2.56}}, "list_of_orders": [{"order": "the ground state's order (spins opposed in all of the Co–Co pairs at 5.00 Å, half at 5.12 Å and all at 5.32 Å)", "energy_meV_per_magnetic_atom": -16.1}, {"order": "spins opposed in all of the Co–Co pairs at 5.00 Å, half at 5.12 Å and none at 5.32 Å", "energy_meV_per_magnetic_atom": -10.0}, {"order": "spins opposed in none of the Co–Co pairs at 5.00 Å, half at 5.12 Å and all at 5.32 Å", "energy_meV_per_magnetic_atom": -7.1}, {"order": "spins opposed in none of the Co–Co pairs at 5.00 Å, half at 5.12 Å and none at 5.32 Å", "energy_meV_per_magnetic_atom": -4.0}, {"order": "parallel spins", "energy_meV_per_magnetic_atom": 0}]}, "structure": {"cell": {"a": 7.933, "b": 7.937, "c": 8.01, "alpha": 108.65, "beta": 108.15, "gamma": 111.1}, "sites": [["Tl", "2i", 0.0275, 0.2563, 0.2866], ["Co", "2i", 0.3726, 0.7522, 0.1343], ["Br", "2i", 0.2007, 0.9469, 0.1541], ["Br", "2i", 0.2244, 0.5477, 0.7768], ["Br", "2i", 0.2552, 0.0482, 0.6731], ["Br", "2i", 0.3794, 0.5814, 0.333]], "relaxed_in": "r²SCAN+U+rVV10 (U = 2.3 eV on Co)", "starting_structure": "a calculated one from the Alexandria database"}, "ground_state": {"method": "r²SCAN+U+rVV10", "program": "dft", "energy_above_hull_meV_per_atom": 144}, "notes_on_the_results": {"notes": ["By their coarse meshes of k-points, the list's energies can be several meV off.", "The crystal's relaxation began in space group I4_1/amd with 12 atoms in the primitive cell, and didn't keep that symmetry.", "Another structure of this formula, one built by analogy with a form of TlFeBr₄, in space group Pnna, lies 43 meV per atom below the crystal.", "Spins are opposed in all of the Co–Co pairs at 5.01 Å and in all at 5.10 Å. The spins form (0 1 −1) layers 1.5 to 4.9 Å apart, two up and two down. In the usual tetragonal axes of the undistorted crystal, they are (101) layers.", "This is the lowest state found from 13 collinear starts. The list's distances and energies, per Co, are from rougher runs with fewer k-points, on the structure relaxed from parallel spins. With the two compared states relaxed and with the full k-points, this state lies 17.2 meV per Co below parallel spins. The list leaves out further states, from −3.9 up.", "The electrons with a U may settle in several states, and this is the lowest that a search found in this cell.", "The crystal comes out as a metal with its U, which suits insulators: a U favours moments, and an order of charges or orbitals that would open a gap can be missed."]}}